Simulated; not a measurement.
{"formula": "AgInS2", "space_group": "I-42d", "property": "point defect", "of": {"defect": "Ag on In's site"}, "method": {"name": "HSE06 supercell at one k-point, with the atoms relaxed from where r²SCAN left them after a search in PBEsol, and corrected for its size, with r²SCAN's changes of energy in a larger supercell of 96 atoms", "program": "VASP 6.6.1, with our DFT code for the band gap and the permittivities, and pydefect 0.10.1 for the correction", "known_error": "This sort of defect wasn't checked systematically, but donors' levels deeper than 0.1 eV were 0.3 eV from measured ones on average, and anion vacancies' 0.5 eV; those tests had no larger supercell and no relaxation in the hybrid."}, "notes": ["Charges from +4 to −4 were calculated, in a supercell of 48 atoms whose images lie 10.9 Å apart. There, at one mean-value k-point, away from Γ, VASP relaxed 36 defect structures with PBEsol, and then, with r²SCAN, the best at each charge that the defect held. A relaxation stops, often at its first step in the second functional, once it is predicted to gain under 4 meV more in the first or 8 meV in the second, and that gain is counted. One that runs out of steps may have up to 50 meV left. The size correction (after Kumagai and Oba) uses a static permittivity of 9.5 to 10.1 by axis.", "Where Ag has a partly filled d or f shell, its levels are less sure, since its starting structures and spins come from semilocal functionals, and a hybrid too can misplace such a shell.", "Each charge's spin was chosen at a k-point that splits degenerate levels, and in PBEsol unless another came close there, so a higher one may be the true one. Only the nearest neighbours are listed, so longer bonds may be left out.", "The remaining notes are on the crystal's structure and ground state.", "r²SCAN puts Cu's and Ag's filled d levels too high, so such a compound's gap is typically 0.6 to 1.1 eV too narrow, and can close."], "caution": "Some of these results are doubtful; see the notes after them.", "structure": {"cell": {"a": 5.897, "c": 11.328}, "sites": [["Ag", "4a", 0, 0, 0], ["In", "4b", 0, 0, 0.5], ["S", "8d", 0.2618, 0.25, 0.125]], "relaxed_in": "r²SCAN", "starting_structure": "a measured one from the Crystallography Open Database"}, "values": {"host_band_gap_eV": 1.53, "stable_charges": [1, 0, -1, -2], "transition_levels": [{"charges": "+1/0", "above_valence_band_eV": 0.44, "below_conduction_band_eV": 1.09}, {"charges": "0/-1", "above_valence_band_eV": 0.45, "below_conduction_band_eV": 1.07}, {"charges": "-1/-2", "above_valence_band_eV": 0.98, "below_conduction_band_eV": 0.54}], "capture_of_a_carrier": {"charge_before": -2, "captures": "hole", "zero_phonon_line_eV": 0.98, "relaxation_energy_eV": 0.15, "mean_phonon_energy_meV": null, "huang_rhys_factor": null, "classical_barrier_to_nonradiative_capture_eV": null, "emission_peak_if_radiative_eV": 0.83, "emission_width_at_300_K_eV": 0.21}}, "ground_state": {"method": "r²SCAN", "program": "our DFT code", "energy_above_hull_meV_per_atom": 0, "magnetic_order": "none"}, "notes_on_the_results": {"notes": ["VASP then relaxed the perfect cell and eight of the defect's structures in HSE06, on the same lattice. The perfect cell's atoms moved by up to 0.02 Å, which gained 0.03 eV, and the defect's structures were given the same moves beforehand. The valence-band top is the perfect cell's highest level, moved by r²SCAN's step from its k-point to the true top. The gap of 1.53 eV is HSE06's by our DFT code on r²SCAN's structure, plus the 0.06 eV by which relaxing widened it at the cell's k-point.", "With r²SCAN, VASP also relaxed the states that are stable or nearly so in a larger supercell, of 96 atoms whose images lie 13.7 Å apart, and corrected them likewise. That changed their energies by −0.04 eV at +1, +0.08 eV at 0, +0.02 eV at −1 and −0.04 eV at −2. HSE06 wasn't run in that cell, and its energies at those charges are given the same changes.", "As the Fermi level rises through the gap, the defect's charge goes from +1 to 0, then −1, then −2. (+1/0) lies 0.44 eV above the valence-band top and 1.09 eV below the conduction-band bottom. (0/−1) lies 0.45 eV above the valence-band top and 1.07 eV below the conduction-band bottom. (−1/−2) lies 0.98 eV above the valence-band top and 0.54 eV below the conduction-band bottom.", "Counting from the valence-band top, the study from r²SCAN's energies, in HSE06's gap of 1.47 eV on r²SCAN's structure, has (+1/−1) at 0.31 eV; (−1/−2) at 1.18 eV. Not all of that study's levels are settled.", "At a charge of −2, it has 4 S at 2.53 Å, where In had 4 S at 2.47 Å. At a charge of −1, with one unpaired electron and 56% of the atoms' spin on two S and one Ag, it has 4 S at 2.48 to 2.53 Å, where In had 4 S at 2.47 Å. At a charge of 0, with two unpaired electrons and 55% of the atoms' spin on one Ag and four S, it has 4 S at 2.49 Å, where In had 4 S at 2.47 Å. At a charge of +1, with one unpaired electron and 55% of the atoms' spin on two S and two Ag, it has 3 S at 2.37 to 2.64 Å, where In had 4 S at 2.47 Å (of which 1 S is now 2.89 Å away), and lies 0.9 Å off the site, and 2 S atoms have moved 0.9 to 1.1 Å off their sites, and two S have formed a bond of 2.09 Å.", "The defect's own relaxation in HSE06 gained 0.03 eV at +4, 0.05 eV at +3, 0.04 eV at +2, 0.02 eV at +1, 0.01 eV at 0, 0.01 eV at −1 and 0.01 eV at −2.", "At a charge of −2 the defect can capture a hole from the valence-band top, which frees 0.98 eV. The atoms then move, by 1.8 amu^½ Å in mass-weighted distance, and give 0.15 eV to phonons, so the emission peaks at 0.83 eV. Of that relaxation, 0.09 eV is the correction for the cell's size, mostly for the ions' polarisation beyond it. The motion and its forces are only those within the cell. They relax too little within the cell for the phonons' energy to be told from noise, but by a classical estimate the band is 0.21 eV wide at half its height at 300 K. As it came, that energy is 29 meV, for a Huang–Rhys factor of 5.1, which is only for information. The two states' parabolas cross 1.2 eV up, which is the classical barrier to capture without light. Any error in HSE06's gap passes into these energies. With so little relaxation the barrier can't be told from noise either. In our one test, HSE06 put the emission of C in GaN 0.6 eV too low.", "The charge 0 is stable by only 0.01 eV, which is within this method's error, so it may not be stable at all."]}, "run_times": {"this_property": ["Our DFT code, r²SCAN single point (8 atoms, 75 k-points): 8 s on 4 vCPUs (Intel Xeon).", "Our DFT code, HSE06 single point with band energies (8 atoms, 75 k-points, bands at 2 k-points): 42 s on 16 vCPUs (AMD EPYC).", "Our DFT code, r²SCAN single point with band energies (8 atoms, 5×5×5 k-mesh, bands at 4 k-points): 10 s on 4 vCPUs (AMD EPYC).", "Our DFT code, r²SCAN DFPT Γ-point phonons, permittivity and Born charges with their ground state (8 atoms, 147 k-points, further k-points of its own for the field's response): 46 s on 16 vCPUs (Intel Xeon).", "pydefect, finite-size charge corrections, 56 runs: 1 to 4 s each on 4 vCPUs, summing to 2.0 min.", "Its runs, timed or not, include those on the perfect crystal, and the semilocal search for the defect's structures."]}}